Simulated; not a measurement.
{"formula": "Y2NiAuAl4", "space_group": "Amm2", "property": "electric field gradients and quadrupole couplings", "method": {"name": "r²SCAN", "program": "our DFT code", "known_error": "These runs use's own PAW data, which differ from the ground state's."}, "notes": ["The gradients are for atoms at rest. Vzz is the tensor's principal value of largest size. A coupling is the size of eQVzz/h, for the isotope's tabulated quadrupole moment Q (Stone, IAEA, INDC(NDS)-0833, 2021). A site's number counts its element's sites in the structure's order.", "Spin–orbit coupling is left out, which can move the gradients at and beside Au. In our tests it moved some heavy elements' by next to nothing, and Bi's in Bi₂Se₃ by over half."], "caution": "Some of these results are doubtful; see the notes after them.", "structure": {"cell": {"a": 6.865, "b": 4.219, "c": 10.277}, "sites": [["Y", "2a", 0, 0, 0], ["Y", "2b", 0.5, 0, 0.1352], ["Ni", "2a", 0, 0, 0.2754], ["Au", "2b", 0.5, 0, 0.8532], ["Al", "4c", 0.1865, 0, 0.7121], ["Al", "4c", 0.2914, 0, 0.4152]], "relaxed_in": "r²SCAN", "starting_structure": "a calculated one from the Open Quantum Materials Database"}, "values": {"sites": {"Y1": {"Vzz_1e21_V_per_m2": 7.1, "asymmetry": 0.93}, "Y2": {"Vzz_1e21_V_per_m2": -6.31, "asymmetry": 0.67}, "Ni": {"Vzz_1e21_V_per_m2": 3.36, "asymmetry": 0.24, "isotope": "61Ni", "quadrupole_coupling_size_MHz": 13.2, "highest_NQR_line_MHz": 6.65}, "Au": {"Vzz_1e21_V_per_m2": 15.7, "asymmetry": 0.12, "Vzz_axis": "along a", "isotope": "197Au", "quadrupole_coupling_size_MHz": 208, "highest_NQR_line_MHz": 104}, "Al1": {"Vzz_1e21_V_per_m2": 2.2, "asymmetry": 0.14, "isotope": "27Al", "quadrupole_coupling_size_MHz": 7.79, "highest_NQR_line_MHz": 2.33}, "Al2": {"Vzz_1e21_V_per_m2": 1.54, "asymmetry": 0.54, "isotope": "27Al", "quadrupole_coupling_size_MHz": 5.44, "highest_NQR_line_MHz": 1.55}}}, "ground_state": {"method": "r²SCAN", "program": "our DFT code", "energy_above_hull_meV_per_atom": 33, "magnetic_order": "none"}, "notes_on_the_results": {"notes": ["By Löwdin's projections in our DFT code, Au's d orbitals hold 9.48 electrons, and dxy + dx²−y² − (dxz + dyz)/2 − dz² is +0.02, with z along the axis of Vzz. These counts move charge from anions to cations, so they compare only between sites with like neighbours, and to about 0.03 electron. A positive imbalance makes Vzz more positive, but uneven p orbitals, which aren't counted, often outweigh it.", "The gradient at Au is less sure than the known error says. Those of linear gold(I) were 11 to 38% too small, and those of square-planar gold(III) up to 1.9 mm/s off, most of all where the measured one is near zero.", "The gradient at Ni is less sure than the known error says. In our repeats of gradients over 0.3 × 10²¹ V/m² that passed our other checks, our DFT code's and VASP's sizes differed by over a quarter at 17 of 48 sites of Ni, against 4% of the sites of most other elements.", "At Y1, Y2, Ni, Al1 and Al2, a coarser mesh of k-points may change the gradient by up to a quarter, or by 0.04 × 10²¹ V/m² where it is small.", "Where the asymmetry is near 1, Vzz's sign and axis say little."]}, "run_times": {"this_property": ["Our DFT code, r²SCAN single point with electric field gradients (8 atoms, 2,700 k-points): 1.7 min on 4 vCPUs (Intel Xeon).", "Our DFT code, r²SCAN single point with electric field gradients on a coarser k-mesh as a check (8 atoms, 1,344 k-points): 2.5 min on 4 vCPUs (Intel Xeon).", "Our DFT code, r²SCAN single point (8 atoms, 576 k-points): 31 s on 4 vCPUs (AMD EPYC).", "Together these used 19 vCPU-minutes."]}}